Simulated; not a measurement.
{"material": "monolayer SnO on Co(10-10)", "family": "contacts to monolayer semiconductors", "design": {"channel": "SnO", "contact": "Co", "face": "(10-10)"}, "system": "monolayer SnO on Co(10-10)", "channel": "SnO", "contact": "Co", "contact_structure": "hcp", "contact_face": "(10-10)", "method": "One unstrained sheet on a slab of the contact, relaxed in r²SCAN+rVV10 by our DFT code, with 0.1 eV of Gaussian smearing, from a structure that the learned potential PET-MAD had chosen and relaxed. The free sheet's HSE06 band edges, with spin–orbit shifts from r²SCAN in VASP, are placed by the electrostatic potential at the sheet's innermost atoms. The values are the cells' weighted mean.", "check_against_measurements": {"summary": "Against published spectra of 18 monolayers on clean conductors (such as those of Bruix et al.), hole barriers were 0.20 eV off (root mean square, and 0.64 at worst), and the change from one channel to another 0.13 eV off, while three monolayer transistors' electron barriers (Xing et al. and Liu et al.) were 0.16 to 0.63 eV under the calculated ones. The change from one contact to another is much less sure: in those spectra it was 0.23 eV off, no better than predicting no change (0.20), and in devices, mostly of thicker flakes that were calculated as one sheet, it was 0.34 eV off against 0.42, a gain that rests on one laboratory's series, with only 5 of 14 large calculated changes measured at half their size or more. One more measured contact gave no result, as its relaxation didn't settle. A later comparison, with one spectrum each of MoSSe, WSSe, PtTe₂, phosphorene, arsenene and PbI₂ (such as that of Sakano et al.), was worse: their hole barriers were 0.38 eV off (0.73 for phosphorene), and a change of channel 0.41 eV, against 0.73 for predicting none. Beyond those, only the dichalcogenides of Mo and W, PtSe₂, InSe and GaSe were compared. The other properties, the metallic compounds and most of the other contacts weren't.", "properties": {"electron barrier": {"bar": "missed, with an error of 0.23 eV in a change of contact in spectra, against 0.20 for predicting no change, though it met the bar in devices and, over all the spectra, for a change of channel", "least_change_taken_as_resolved": "0.45 eV"}, "hole barrier": {"bar": "missed, with an error of 0.23 eV in a change of contact in spectra, against 0.20 for predicting no change, though it met the bar in devices and, over all the spectra, for a change of channel", "least_change_taken_as_resolved": "0.45 eV"}}, "failed": {"a barrier's change between two contacts, against spectra": "an error in a change of 0.23 eV, against a bar of 0.40 and 0.20 for predicting no change, though it beat that against devices"}}, "limits": "This is an ideal, clean and static contact to an undoped sheet, unlike a metal that is evaporated straight onto one. The free sheet's edges are moved rigidly, which leaves out the contact's screening of the gap and the mixing of their states. Barriers read from transistors can be far lower. Only pure Fe, Co and Ni have spin, and no charge density wave is looked for, though a contact's free top layer can relax into one. The sheet can shift one thin slab's work function by up to about 0.3 eV.", "caution": "Some of these results are doubtful; see the notes after them.", "definitions": "The electron barrier is the sheet's conduction edge less the Fermi level, and the hole barrier the Fermi level less its valence edge. The spacing is between the two facing planes of atoms. The work of separation parts the two without letting either relax.", "free_sheet": {"structure": "litharge type", "lattice_A": [3.755, 3.755], "ionisation_energy_eV": 6.131, "electron_affinity_eV": 2.143}, "values": {"electron_barrier_eV": 1.796, "hole_barrier_eV": 2.192, "work_function_of_slab_underside_eV": 4.832, "vacuum_level_change_on_adding_sheet_eV": -0.86, "rigid_work_of_separation_J_per_m2": 1.655, "spacing_between_outer_planes_A": 2.141}, "cells": [{"contact_thickness": "8 planes", "contact_strains": [0.0092, -0.0192], "area_A2": 126.89, "weight": 0.5, "values": {"electron_barrier_eV": 1.789, "hole_barrier_eV": 2.199, "work_function_of_slab_underside_eV": 4.852, "vacuum_level_change_on_adding_sheet_eV": -0.886, "rigid_work_of_separation_J_per_m2": 1.662, "spacing_between_outer_planes_A": 2.136}, "largest_force_eV_per_A": 0.051, "structure_from_learned_potential": {"cell_A": [[3.755, 7.51, 0.0], [-15.019, 3.755, 0.0], [0.0, 0.0, 25.102]], "symbols": ["Sn", "Sn", "O", "O", "Sn", "Sn", "O", "O", "Sn", "Sn", "O", "O", "Sn", "Sn", "O", "O", "Sn", "Sn", "O", "O", "Sn", "Sn", "O", "O", "Sn", "Sn", "O", "O", "Sn", "Sn", "O", "O", "Sn", "Sn", "O", "O", "Co", "Co", "Co", "Co", "Co", "Co", "Co", "Co", "Co", "Co", "Co", "Co", "Co", "Co", "Co", "Co", "Co", "Co", "Co", "Co", "Co", "Co", "Co", "Co", "Co", "Co", "Co", "Co", "Co", "Co", "Co", "Co", "Co", "Co", "Co", "Co", "Co", "Co", "Co", "Co", "Co", "Co", "Co", "Co", "Co", "Co", "Co", "Co", "Co", "Co", "Co", "Co", "Co", "Co", "Co", "Co", "Co", "Co", "Co", "Co", "Co", "Co", "Co", "Co", "Co", "Co", "Co", "Co", "Co", "Co", "Co", "Co", "Co", "Co", "Co", "Co", "Co", "Co", "Co", "Co", "Co", "Co", "Co", "Co", "Co", "Co", "Co", "Co", "Co", "Co", "Co", "Co", "Co", "Co", "Co", "Co", "Co", "Co", "Co", "Co", "Co", "Co", "Co", "Co"], "positions_A": [[-11.249, 9.511, 18.023], [-9.28, 11.151, 15.61], [-11.078, 11.297, 16.801], [-9.332, 9.347, 16.876], [-11.012, 13.17, 17.978], [-9.297, 15.158, 15.55], [-10.983, 15.125, 16.936], [-9.264, 13.156, 16.628], [-7.424, 9.298, 18.023], [-5.592, 11.326, 15.854], [-7.469, 11.189, 16.863], [-5.538, 9.315, 16.875], [-7.593, 13.18, 18.0], [-5.69, 14.992, 15.805], [-7.597, 15.166, 16.87], [-5.78, 13.223, 16.86], [-3.625, 9.522, 18.102], [-1.519, 11.493, 15.585], [-3.921, 11.394, 17.059], [-1.735, 9.768, 16.852], [-3.537, 13.188, 18.097], [-2.057, 15.33, 15.358], [-3.697, 14.945, 16.747], [-1.678, 12.984, 17.112], [0.211, 5.844, 18.02], [2.015, 7.727, 15.612], [0.14, 7.819, 16.808], [1.945, 5.884, 16.766], [0.194, 9.648, 17.987], [2.22, 11.453, 15.762], [0.351, 11.436, 16.735], [2.164, 9.498, 16.811], [0.222, 13.273, 18.078], [2.029, 15.265, 15.818], [0.414, 15.159, 17.11], [2.206, 13.299, 16.771], [1.736, 6.04, 13.683], [-2.614, 7.796, 13.604], [-0.298, 4.613, 13.654], [-6.931, 9.556, 13.684], [-4.608, 6.341, 13.734], [-2.319, 3.162, 13.593], [0.007, 0.004, 13.671], [-8.941, 8.109, 13.58], [-6.682, 4.92, 13.702], [-4.36, 1.724, 13.683], [-10.945, 6.659, 13.674], [-8.666, 3.479, 13.609], [-13.005, 5.244, 13.653], [-11.112, 8.964, 13.093], [-0.434, 6.924, 13.11], [1.883, 3.753, 13.093], [-4.755, 8.674, 13.085], [-2.46, 5.488, 13.097], [-0.152, 2.303, 13.089], [-9.086, 10.41, 13.134], [-6.806, 7.208, 13.066], [-4.473, 4.042, 13.118], [-2.187, 0.861, 13.129], [-8.807, 5.78, 13.098], [-6.502, 2.61, 13.105], [-10.832, 4.353, 13.114], [2.744, 6.788, 11.64], [-1.589, 8.521, 11.64], [0.722, 5.344, 11.64], [-9.676, 2.744, 11.64], [-3.61, 7.076, 11.64], [-1.3, 3.899, 11.64], [-14.009, 4.477, 11.64], [-7.943, 8.81, 11.64], [-5.632, 5.632, 11.64], [-3.322, 2.455, 11.64], [-9.965, 7.365, 11.64], [-7.654, 4.188, 11.64], [-11.987, 5.921, 11.64], [-10.109, 9.676, 11.029], [0.578, 7.654, 11.029], [-12.131, 8.232, 11.029], [-3.755, 9.387, 11.029], [-1.444, 6.21, 11.029], [0.866, 3.033, 11.029], [-11.842, 3.61, 11.029], [-5.777, 7.943, 11.029], [-3.466, 4.766, 11.029], [-1.155, 1.589, 11.029], [-7.799, 6.499, 11.029], [-5.488, 3.322, 11.029], [-9.82, 5.055, 11.029], [3.755, 7.51, 9.586], [-4.332, 1.733, 9.586], [1.733, 6.066, 9.586], [-8.665, 3.466, 9.586], [-2.6, 7.799, 9.586], [-0.289, 4.621, 9.586], [-12.998, 5.199, 9.586], [-6.932, 9.532, 9.586], [-4.621, 6.354, 9.586], [-2.311, 3.177, 9.586], [-8.954, 8.087, 9.586], [-6.643, 4.91, 9.586], [-10.976, 6.643, 9.586], [-9.098, 10.398, 8.968], [-2.166, 0.866, 8.968], [-11.12, 8.954, 8.968], [-6.499, 2.6, 8.968], [-0.433, 6.932, 8.968], [1.877, 3.755, 8.968], [-10.831, 4.332, 8.968], [-4.766, 8.665, 8.968], [-2.455, 5.488, 8.968], [-0.144, 2.311, 8.968], [-6.788, 7.221, 8.968], [-4.477, 4.044, 8.968], [-8.81, 5.777, 8.968], [-14.009, 4.477, 7.509], [-3.322, 2.455, 7.509], [2.744, 6.788, 7.509], [-7.654, 4.188, 7.509], [-1.589, 8.521, 7.509], [0.722, 5.344, 7.509], [-11.987, 5.921, 7.509], [-9.676, 2.744, 7.509], [-3.61, 7.076, 7.509], [-1.3, 3.899, 7.509], [-7.943, 8.81, 7.509], [-5.632, 5.632, 7.509], [-9.965, 7.365, 7.509], [-11.842, 3.61, 7.0], [-1.155, 1.589, 7.0], [-10.109, 9.676, 7.0], [-5.488, 3.322, 7.0], [0.578, 7.654, 7.0], [-12.131, 8.232, 7.0], [-9.82, 5.055, 7.0], [-3.755, 9.387, 7.0], [-1.444, 6.21, 7.0], [0.866, 3.033, 7.0], [-5.777, 7.943, 7.0], [-3.466, 4.766, 7.0], [-7.799, 6.499, 7.0]]}, "structure_after_dft": {"cell_A": [[3.755, 7.51, 0.0], [-15.019, 3.755, 0.0], [0.0, 0.0, 25.102]], "symbols": ["Sn", "Sn", "O", "O", "Sn", "Sn", "O", "O", "Sn", "Sn", "O", "O", "Sn", "Sn", "O", "O", "Sn", "Sn", "O", "O", "Sn", "Sn", "O", "O", "Sn", "Sn", "O", "O", "Sn", "Sn", "O", "O", "Sn", "Sn", "O", "O", "Co", "Co", "Co", "Co", "Co", "Co", "Co", "Co", "Co", "Co", "Co", "Co", "Co", "Co", "Co", "Co", "Co", "Co", "Co", "Co", "Co", "Co", "Co", "Co", "Co", "Co", "Co", "Co", "Co", "Co", "Co", "Co", "Co", "Co", "Co", "Co", "Co", "Co", "Co", "Co", "Co", "Co", "Co", "Co", "Co", "Co", "Co", "Co", "Co", "Co", "Co", "Co", "Co", "Co", "Co", "Co", "Co", "Co", "Co", "Co", "Co", "Co", "Co", "Co", "Co", "Co", "Co", "Co", "Co", "Co", "Co", "Co", "Co", "Co", "Co", "Co", "Co", "Co", "Co", "Co", "Co", "Co", "Co", "Co", "Co", "Co", "Co", "Co", "Co", "Co", "Co", "Co", "Co", "Co", "Co", "Co", "Co", "Co", "Co", "Co", "Co", "Co", "Co", "Co"], "positions_A": [[-11.317, 9.539, 18.218], [-9.335, 11.242, 15.847], [-11.186, 11.335, 17.002], [-9.372, 9.429, 17.097], [-11.13, 13.197, 18.202], [-9.375, 15.141, 15.77], [-11.101, 15.108, 17.118], [-9.33, 13.185, 16.928], [-7.43, 9.395, 18.222], [-5.589, 11.409, 16.022], [-7.483, 11.261, 17.058], [-5.52, 9.436, 17.072], [-7.606, 13.228, 18.225], [-5.705, 15.073, 16.012], [-7.623, 15.191, 17.069], [-5.784, 13.283, 17.097], [-3.696, 9.571, 18.354], [-1.795, 11.595, 16.038], [-3.816, 11.526, 17.178], [-1.842, 9.755, 17.115], [-3.652, 13.306, 18.369], [-2.105, 15.408, 15.521], [-3.727, 15.038, 16.985], [-1.726, 13.084, 17.536], [0.124, 5.815, 18.22], [1.912, 7.717, 15.821], [0.033, 7.795, 17.026], [1.864, 5.86, 16.974], [0.099, 9.624, 18.215], [2.056, 11.44, 15.964], [0.206, 11.44, 16.995], [2.033, 9.5, 17.036], [0.196, 13.249, 18.418], [1.884, 15.238, 16.074], [0.4, 15.158, 17.516], [2.1, 13.263, 17.006], [1.721, 6.055, 13.772], [-2.606, 7.81, 13.731], [-0.275, 4.619, 13.781], [-6.936, 9.529, 13.763], [-4.609, 6.364, 13.852], [-2.336, 3.148, 13.703], [-0.008, 0.004, 13.756], [-8.925, 8.095, 13.693], [-6.61, 4.893, 13.827], [-4.337, 1.726, 13.763], [-10.973, 6.667, 13.779], [-8.658, 3.461, 13.715], [-12.977, 5.221, 13.752], [-11.105, 8.974, 13.082], [-0.448, 6.911, 13.097], [1.889, 3.762, 13.158], [-4.758, 8.666, 13.073], [-2.467, 5.48, 13.093], [-0.151, 2.304, 13.078], [-9.101, 10.424, 13.142], [-6.803, 7.192, 13.064], [-4.497, 4.04, 13.129], [-2.18, 0.851, 13.14], [-8.796, 5.773, 13.098], [-6.509, 2.603, 13.089], [-10.822, 4.36, 13.1], [2.744, 6.788, 11.653], [-1.589, 8.521, 11.653], [0.722, 5.344, 11.653], [-9.676, 2.744, 11.653], [-3.61, 7.076, 11.653], [-1.3, 3.899, 11.653], [-14.009, 4.477, 11.653], [-7.943, 8.81, 11.653], [-5.632, 5.632, 11.653], [-3.322, 2.455, 11.653], [-9.965, 7.365, 11.653], [-7.654, 4.188, 11.653], [-11.987, 5.921, 11.653], [-10.109, 9.676, 10.975], [0.578, 7.654, 10.975], [-12.131, 8.232, 10.975], [-3.755, 9.387, 10.975], [-1.444, 6.21, 10.975], [0.866, 3.033, 10.975], [-11.842, 3.61, 10.975], [-5.777, 7.943, 10.975], [-3.466, 4.766, 10.975], [-1.155, 1.589, 10.975], [-7.799, 6.499, 10.975], [-5.488, 3.322, 10.975], [-9.82, 5.055, 10.975], [3.755, 7.51, 9.518], [-4.332, 1.733, 9.518], [1.733, 6.066, 9.518], [-8.665, 3.466, 9.518], [-2.6, 7.799, 9.518], [-0.289, 4.621, 9.518], [-12.998, 5.199, 9.518], [-6.932, 9.532, 9.518], [-4.621, 6.354, 9.518], [-2.311, 3.177, 9.518], [-8.954, 8.087, 9.518], [-6.643, 4.91, 9.518], [-10.976, 6.643, 9.518], [-9.098, 10.398, 8.815], [-2.166, 0.866, 8.815], [-11.12, 8.954, 8.815], [-6.499, 2.6, 8.815], [-0.433, 6.932, 8.815], [1.877, 3.755, 8.815], [-10.831, 4.332, 8.815], [-4.766, 8.665, 8.815], [-2.455, 5.488, 8.815], [-0.144, 2.311, 8.815], [-6.788, 7.221, 8.815], [-4.477, 4.044, 8.815], [-8.81, 5.777, 8.815], [-14.009, 4.477, 7.374], [-3.322, 2.455, 7.374], [2.744, 6.788, 7.374], [-7.654, 4.188, 7.374], [-1.589, 8.521, 7.374], [0.722, 5.344, 7.374], [-11.987, 5.921, 7.374], [-9.676, 2.744, 7.374], [-3.61, 7.076, 7.374], [-1.3, 3.899, 7.374], [-7.943, 8.81, 7.374], [-5.632, 5.632, 7.374], [-9.965, 7.365, 7.374], [-11.842, 3.61, 6.749], [-1.155, 1.589, 6.749], [-10.109, 9.676, 6.749], [-5.488, 3.322, 6.749], [0.578, 7.654, 6.749], [-12.131, 8.232, 6.749], [-9.82, 5.055, 6.749], [-3.755, 9.387, 6.749], [-1.444, 6.21, 6.749], [0.866, 3.033, 6.749], [-5.777, 7.943, 6.749], [-3.466, 4.766, 6.749], [-7.799, 6.499, 6.749]]}}, {"contact_thickness": "10 planes", "contact_strains": [0.0092, -0.0192], "area_A2": 126.89, "weight": 0.5, "values": {"electron_barrier_eV": 1.803, "hole_barrier_eV": 2.185, "work_function_of_slab_underside_eV": 4.812, "vacuum_level_change_on_adding_sheet_eV": -0.835, "rigid_work_of_separation_J_per_m2": 1.649, "spacing_between_outer_planes_A": 2.146}, "largest_force_eV_per_A": 0.033, "structure_from_learned_potential": {"cell_A": [[3.755, 7.51, 0.0], [-15.019, 3.755, 0.0], [0.0, 0.0, 27.187]], "symbols": ["Sn", "Sn", "O", "O", "Sn", "Sn", "O", "O", "Sn", "Sn", "O", "O", "Sn", "Sn", "O", "O", "Sn", "Sn", "O", "O", "Sn", "Sn", "O", "O", "Sn", "Sn", "O", "O", "Sn", "Sn", "O", "O", "Sn", "Sn", "O", "O", "Co", "Co", "Co", "Co", "Co", "Co", "Co", "Co", "Co", "Co", "Co", "Co", "Co", "Co", "Co", "Co", "Co", "Co", "Co", "Co", "Co", "Co", "Co", "Co", "Co", "Co", "Co", "Co", "Co", "Co", "Co", "Co", "Co", "Co", "Co", "Co", "Co", "Co", "Co", "Co", "Co", "Co", "Co", "Co", "Co", "Co", "Co", "Co", "Co", "Co", "Co", "Co", "Co", "Co", "Co", "Co", "Co", "Co", "Co", "Co", "Co", "Co", "Co", "Co", "Co", "Co", "Co", "Co", "Co", "Co", "Co", "Co", "Co", "Co", "Co", "Co", "Co", "Co", "Co", "Co", "Co", "Co", "Co", "Co", "Co", "Co", "Co", "Co", "Co", "Co", "Co", "Co", "Co", "Co", "Co", "Co", "Co", "Co", "Co", "Co", "Co", "Co", "Co", "Co", "Co", "Co", "Co", "Co", "Co", "Co", "Co", "Co", "Co", "Co", "Co", "Co", "Co", "Co", "Co", "Co", "Co", "Co", "Co", "Co", "Co", "Co", "Co", "Co", "Co", "Co"], "positions_A": [[-11.24, 9.506, 20.113], [-9.279, 11.141, 17.688], [-11.063, 11.29, 18.89], [-9.326, 9.335, 18.956], [-11.002, 13.169, 20.056], [-9.292, 15.165, 17.628], [-10.98, 15.129, 19.016], [-9.264, 13.16, 18.692], [-7.426, 9.29, 20.104], [-5.593, 11.32, 17.94], [-7.475, 11.184, 18.942], [-5.544, 9.307, 18.953], [-7.601, 13.177, 20.076], [-5.689, 14.98, 17.889], [-7.596, 15.166, 18.954], [-5.79, 13.214, 18.94], [-3.631, 9.51, 20.187], [-1.516, 11.477, 17.662], [-3.93, 11.384, 19.154], [-1.74, 9.757, 18.94], [-3.526, 13.176, 20.183], [-2.063, 15.323, 17.437], [-3.696, 14.927, 18.83], [-1.674, 12.967, 19.192], [0.208, 5.842, 20.104], [2.021, 7.719, 17.697], [0.139, 7.815, 18.882], [1.951, 5.89, 18.868], [0.193, 9.636, 20.069], [2.223, 11.445, 17.846], [0.353, 11.419, 18.818], [2.173, 9.488, 18.895], [0.224, 13.262, 20.159], [2.025, 15.258, 17.901], [0.407, 15.148, 19.19], [2.202, 13.294, 18.852], [1.736, 6.038, 15.77], [-2.614, 7.795, 15.686], [-0.298, 4.612, 15.738], [-6.931, 9.555, 15.767], [-4.607, 6.34, 15.815], [-2.318, 3.159, 15.677], [0.007, 0.003, 15.756], [-8.942, 8.109, 15.666], [-6.681, 4.919, 15.786], [-4.359, 1.723, 15.767], [-10.946, 6.659, 15.757], [-8.666, 3.479, 15.693], [-13.005, 5.244, 15.737], [-11.113, 8.963, 15.167], [-0.433, 6.923, 15.184], [1.881, 3.752, 15.167], [-4.756, 8.673, 15.16], [-2.46, 5.487, 15.172], [-0.152, 2.302, 15.164], [-9.086, 10.41, 15.208], [-6.806, 7.207, 15.139], [-4.474, 4.041, 15.192], [-2.186, 0.858, 15.204], [-8.807, 5.78, 15.173], [-6.502, 2.609, 15.18], [-10.832, 4.352, 15.188], [2.744, 6.788, 13.731], [-1.589, 8.521, 13.731], [0.722, 5.344, 13.731], [-9.676, 2.744, 13.731], [-3.61, 7.076, 13.731], [-1.3, 3.899, 13.731], [-14.009, 4.477, 13.731], [-7.943, 8.81, 13.731], [-5.632, 5.632, 13.731], [-3.322, 2.455, 13.731], [-9.965, 7.365, 13.731], [-7.654, 4.188, 13.731], [-11.987, 5.921, 13.731], [-10.109, 9.676, 13.107], [0.578, 7.654, 13.107], [-12.131, 8.232, 13.107], [-3.755, 9.387, 13.107], [-1.444, 6.21, 13.107], [0.866, 3.033, 13.107], [-11.842, 3.61, 13.107], [-5.777, 7.943, 13.107], [-3.466, 4.766, 13.107], [-1.155, 1.589, 13.107], [-7.799, 6.499, 13.107], [-5.488, 3.322, 13.107], [-9.82, 5.055, 13.107], [3.755, 7.51, 11.665], [-4.332, 1.733, 11.665], [1.733, 6.066, 11.665], [-8.665, 3.466, 11.665], [-2.6, 7.799, 11.665], [-0.289, 4.621, 11.665], [-12.998, 5.199, 11.665], [-6.932, 9.532, 11.665], [-4.621, 6.354, 11.665], [-2.311, 3.177, 11.665], [-8.954, 8.087, 11.665], [-6.643, 4.91, 11.665], [-10.976, 6.643, 11.665], [-9.098, 10.398, 11.025], [-2.166, 0.866, 11.025], [-11.12, 8.954, 11.025], [-6.499, 2.6, 11.025], [-0.433, 6.932, 11.025], [1.877, 3.755, 11.025], [-10.831, 4.332, 11.025], [-4.766, 8.665, 11.025], [-2.455, 5.488, 11.025], [-0.144, 2.311, 11.025], [-6.788, 7.221, 11.025], [-4.477, 4.044, 11.025], [-8.81, 5.777, 11.025], [-14.009, 4.477, 9.597], [-3.322, 2.455, 9.597], [2.744, 6.788, 9.597], [-7.654, 4.188, 9.597], [-1.589, 8.521, 9.597], [0.722, 5.344, 9.597], [-11.987, 5.921, 9.597], [-9.676, 2.744, 9.597], [-3.61, 7.076, 9.597], [-1.3, 3.899, 9.597], [-7.943, 8.81, 9.597], [-5.632, 5.632, 9.597], [-9.965, 7.365, 9.597], [-11.842, 3.61, 8.963], [-1.155, 1.589, 8.963], [-10.109, 9.676, 8.963], [-5.488, 3.322, 8.963], [0.578, 7.654, 8.963], [-12.131, 8.232, 8.963], [-9.82, 5.055, 8.963], [-3.755, 9.387, 8.963], [-1.444, 6.21, 8.963], [0.866, 3.033, 8.963], [-5.777, 7.943, 8.963], [-3.466, 4.766, 8.963], [-7.799, 6.499, 8.963], [-12.998, 5.199, 7.516], [-2.311, 3.177, 7.516], [3.755, 7.51, 7.516], [-6.643, 4.91, 7.516], [-4.332, 1.733, 7.516], [1.733, 6.066, 7.516], [-10.976, 6.643, 7.516], [-8.665, 3.466, 7.516], [-2.6, 7.799, 7.516], [-0.289, 4.621, 7.516], [-6.932, 9.532, 7.516], [-4.621, 6.354, 7.516], [-8.954, 8.087, 7.516], [-10.831, 4.332, 7.0], [-0.144, 2.311, 7.0], [-9.098, 10.398, 7.0], [-4.477, 4.044, 7.0], [-2.166, 0.866, 7.0], [-11.12, 8.954, 7.0], [-8.81, 5.777, 7.0], [-6.499, 2.6, 7.0], [-0.433, 6.932, 7.0], [1.877, 3.755, 7.0], [-4.766, 8.665, 7.0], [-2.455, 5.488, 7.0], [-6.788, 7.221, 7.0]]}, "structure_after_dft": {"cell_A": [[3.755, 7.51, 0.0], [-15.019, 3.755, 0.0], [0.0, 0.0, 27.187]], "symbols": ["Sn", "Sn", "O", "O", "Sn", "Sn", "O", "O", "Sn", "Sn", "O", "O", "Sn", "Sn", "O", "O", "Sn", "Sn", "O", "O", "Sn", "Sn", "O", "O", "Sn", "Sn", "O", "O", "Sn", "Sn", "O", "O", "Sn", "Sn", "O", "O", "Co", "Co", "Co", "Co", "Co", "Co", "Co", "Co", "Co", "Co", "Co", "Co", "Co", "Co", "Co", "Co", "Co", "Co", "Co", "Co", "Co", "Co", "Co", "Co", "Co", "Co", "Co", "Co", "Co", "Co", "Co", "Co", "Co", "Co", "Co", "Co", "Co", "Co", "Co", "Co", "Co", "Co", "Co", "Co", "Co", "Co", "Co", "Co", "Co", "Co", "Co", "Co", "Co", "Co", "Co", "Co", "Co", "Co", "Co", "Co", "Co", "Co", "Co", "Co", "Co", "Co", "Co", "Co", "Co", "Co", "Co", "Co", "Co", "Co", "Co", "Co", "Co", "Co", "Co", "Co", "Co", "Co", "Co", "Co", "Co", "Co", "Co", "Co", "Co", "Co", "Co", "Co", "Co", "Co", "Co", "Co", "Co", "Co", "Co", "Co", "Co", "Co", "Co", "Co", "Co", "Co", "Co", "Co", "Co", "Co", "Co", "Co", "Co", "Co", "Co", "Co", "Co", "Co", "Co", "Co", "Co", "Co", "Co", "Co", "Co", "Co", "Co", "Co", "Co", "Co"], "positions_A": [[-11.514, 9.616, 20.334], [-9.524, 11.312, 17.982], [-11.356, 11.411, 19.132], [-9.555, 9.483, 19.204], [-11.323, 13.282, 20.319], [-9.576, 15.229, 17.884], [-11.303, 15.199, 19.251], [-9.527, 13.282, 19.015], [-7.628, 9.442, 20.337], [-5.816, 11.459, 18.11], [-7.69, 11.327, 19.188], [-5.746, 9.481, 19.17], [-7.81, 13.313, 20.325], [-5.901, 15.146, 18.116], [-7.825, 15.286, 19.161], [-6.01, 13.348, 19.181], [-3.949, 9.619, 20.486], [-2.035, 11.637, 18.214], [-4.069, 11.577, 19.312], [-2.08, 9.803, 19.275], [-3.908, 13.352, 20.507], [-2.29, 15.39, 17.656], [-3.93, 15.067, 19.115], [-1.96, 13.097, 19.728], [-0.086, 5.9, 20.346], [1.72, 7.79, 17.926], [-0.188, 7.87, 19.138], [1.663, 5.969, 19.117], [-0.1, 9.672, 20.345], [1.847, 11.514, 18.086], [-0.007, 11.484, 19.126], [1.842, 9.559, 19.164], [-0.017, 13.292, 20.562], [1.648, 15.3, 18.215], [0.153, 15.202, 19.649], [1.879, 13.326, 19.137], [1.72, 6.055, 15.888], [-2.614, 7.822, 15.824], [-0.287, 4.609, 15.901], [-6.947, 9.548, 15.865], [-4.635, 6.394, 15.995], [-2.323, 3.153, 15.815], [-0.02, -0.004, 15.881], [-8.915, 8.091, 15.817], [-6.604, 4.902, 15.938], [-4.341, 1.732, 15.857], [-10.976, 6.666, 15.885], [-8.666, 3.465, 15.845], [-12.978, 5.224, 15.86], [-11.108, 8.974, 15.212], [-0.456, 6.908, 15.218], [1.883, 3.76, 15.265], [-4.77, 8.67, 15.204], [-2.469, 5.492, 15.226], [-0.152, 2.3, 15.203], [-9.11, 10.422, 15.248], [-6.812, 7.194, 15.167], [-4.48, 4.064, 15.234], [-2.189, 0.849, 15.272], [-8.793, 5.768, 15.215], [-6.511, 2.62, 15.21], [-10.822, 4.361, 15.228], [2.744, 6.788, 13.771], [-1.589, 8.521, 13.771], [0.722, 5.344, 13.771], [-9.676, 2.744, 13.771], [-3.61, 7.076, 13.771], [-1.3, 3.899, 13.771], [-14.009, 4.477, 13.771], [-7.943, 8.81, 13.771], [-5.632, 5.632, 13.771], [-3.322, 2.455, 13.771], [-9.965, 7.365, 13.771], [-7.654, 4.188, 13.771], [-11.987, 5.921, 13.771], [-10.109, 9.676, 13.082], [0.578, 7.654, 13.082], [-12.131, 8.232, 13.082], [-3.755, 9.387, 13.082], [-1.444, 6.21, 13.082], [0.866, 3.033, 13.082], [-11.842, 3.61, 13.082], [-5.777, 7.943, 13.082], [-3.466, 4.766, 13.082], [-1.155, 1.589, 13.082], [-7.799, 6.499, 13.082], [-5.488, 3.322, 13.082], [-9.82, 5.055, 13.082], [3.755, 7.51, 11.636], [-4.332, 1.733, 11.636], [1.733, 6.066, 11.636], [-8.665, 3.466, 11.636], [-2.6, 7.799, 11.636], [-0.289, 4.621, 11.636], [-12.998, 5.199, 11.636], [-6.932, 9.532, 11.636], [-4.621, 6.354, 11.636], [-2.311, 3.177, 11.636], [-8.954, 8.087, 11.636], [-6.643, 4.91, 11.636], [-10.976, 6.643, 11.636], [-9.098, 10.398, 10.937], [-2.166, 0.866, 10.937], [-11.12, 8.954, 10.937], [-6.499, 2.6, 10.937], [-0.433, 6.932, 10.937], [1.877, 3.755, 10.937], [-10.831, 4.332, 10.937], [-4.766, 8.665, 10.937], [-2.455, 5.488, 10.937], [-0.144, 2.311, 10.937], [-6.788, 7.221, 10.937], [-4.477, 4.044, 10.937], [-8.81, 5.777, 10.937], [-14.009, 4.477, 9.492], [-3.322, 2.455, 9.492], [2.744, 6.788, 9.492], [-7.654, 4.188, 9.492], [-1.589, 8.521, 9.492], [0.722, 5.344, 9.492], [-11.987, 5.921, 9.492], [-9.676, 2.744, 9.492], [-3.61, 7.076, 9.492], [-1.3, 3.899, 9.492], [-7.943, 8.81, 9.492], [-5.632, 5.632, 9.492], [-9.965, 7.365, 9.492], [-11.842, 3.61, 8.778], [-1.155, 1.589, 8.778], [-10.109, 9.676, 8.778], [-5.488, 3.322, 8.778], [0.578, 7.654, 8.778], [-12.131, 8.232, 8.778], [-9.82, 5.055, 8.778], [-3.755, 9.387, 8.778], [-1.444, 6.21, 8.778], [0.866, 3.033, 8.778], [-5.777, 7.943, 8.778], [-3.466, 4.766, 8.778], [-7.799, 6.499, 8.778], [-12.998, 5.199, 7.347], [-2.311, 3.177, 7.347], [3.755, 7.51, 7.347], [-6.643, 4.91, 7.347], [-4.332, 1.733, 7.347], [1.733, 6.066, 7.347], [-10.976, 6.643, 7.347], [-8.665, 3.466, 7.347], [-2.6, 7.799, 7.347], [-0.289, 4.621, 7.347], [-6.932, 9.532, 7.347], [-4.621, 6.354, 7.347], [-8.954, 8.087, 7.347], [-10.831, 4.332, 6.715], [-0.144, 2.311, 6.715], [-9.098, 10.398, 6.715], [-4.477, 4.044, 6.715], [-2.166, 0.866, 6.715], [-11.12, 8.954, 6.715], [-8.81, 5.777, 6.715], [-6.499, 2.6, 6.715], [-0.433, 6.932, 6.715], [1.877, 3.755, 6.715], [-4.766, 8.665, 6.715], [-2.455, 5.488, 6.715], [-6.788, 7.221, 6.715]]}}], "notes_on_the_results": {"notes": ["in the first cell, the atoms of the sheet's lowest plane lie from 1.76 to 2.31 Å over the contact's top plane, and the barriers are means over places that differ by up to 0.36 eV", "in the second cell, the atoms of the sheet's lowest plane lie from 1.78 to 2.34 Å over the contact's top plane, and the barriers are means over places that differ by up to 0.33 eV", "a bond in the sheet has changed by over 10%, so the barriers only say where the free sheet's edges would lie"]}, "run_times": ["starting structure from the learned potential PET-MAD, 2 runs (140 to 166 atoms): 162 to 258 s each on 16 vCPUs (AMD EPYC).", "r²SCAN+rVV10 relaxation in our DFT code, 3 runs (140 to 166 atoms): 5,658 to 5,780 s each on 60 vCPUs (AMD EPYC).", "r²SCAN+rVV10 single point in our DFT code, 2 runs (140 to 166 atoms): 2,593 to 14,778 s each on 60 vCPUs (AMD EPYC, Intel Xeon).", "r²SCAN+rVV10 single points on the whole and its two parts in our DFT code, 2 runs (140 to 166 atoms): 3,505 to 3,626 s each on 60 vCPUs (AMD EPYC, Intel Xeon)."]}